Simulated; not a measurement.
{"formula": "MnInZrS3", "space_group": "Cmcm", "property": "phonon spectrum", "method": {"name": "harmonic phonons by finite displacements in r²SCAN", "program": "Our DFT code for the forces and phonopy 4.13 for the interpolation, with our own scripts for the force constants and sums", "known_error": "In our tests of r²SCAN, 11 of 136 crystals with a measured structure had an imaginary mode, and in 7 crystals whose lowest mode was at 20i to 73i cm⁻¹, VASP's lay within 9 cm⁻¹ of it."}, "notes": ["The force constants are from frozen waves at 6 distinct wavevectors, on a superlattice that is at least 7 Å across. The softest waves were calculated again with more k-points.", "The electrons are smeared by 0.15 eV, which weakens any anomaly that comes from the Fermi surface.", "The zone's boundary is listed only where a wave doubles the cell.", "The k-points can move a metal's low modes far: in our tests a denser mesh raised one by half in one metal, and made a large imaginary one real in another.", "The dispersion's lines are in the reciprocal axes of the conventional cell, and run from Γ up to the wave that doubles the primitive cell. A point with * is interpolated, which is least sure for the lowest branches, and can make a real mode imaginary. On a superlattice under 10 Å across, a low mode with * can be off by half or more, as one was in our test of HfVGe. A mode with * that lies below the lowest calculated one may be the interpolation's own error.", "A negative frequency is an imaginary one.", "Wavevectors q are in the reciprocal axes of the conventional cell. After ≡ comes the shortest equivalent one.", "The remaining notes are on the crystal's structure and ground state.", "Without a U, r²SCAN can turn an insulating sulfide or selenide with moments into a metal, as r²SCAN did GaV₄S₈ in our tests, though most such metals had no gap in HSE06 either.", "r²SCAN can give a metal moments that are too large, or that the real one lacks, and can choose the wrong order."], "caution": "Some of these results are doubtful; see the notes after them.", "structure": {"cell": {"a": 3.743, "b": 13.79, "c": 10.04}, "sites": [["Mn", "4c", 0, 0.4384, 0.25], ["In", "4c", 0, 0.7294, 0.25], ["Zr", "4a", 0, 0, 0], ["S", "4c", 0, 0.0507, 0.25], ["S", "8f", 0, 0.3708, 0.0361]], "relaxed_in": "r²SCAN", "starting_structure": "a calculated one from the Alexandria database"}, "values": {"has_imaginary_modes": true, "most_imaginary_frequency_cm-1": -23, "most_imaginary_at": "q = (1/2, 1/2, 0)", "highest_frequency_cm-1": 341, "optical_frequencies_at_gamma_cm-1": [-20, 29, 34, 35, 44, 63, 75, 78, 82, 89, 106, 110, 122, 125, 143, 194, 196, 219, 221, 236, 237, 245, 248, 250, 253, 257, 265, 291, 307, 309, 314, 332, 338], "frequencies_at_zone_boundary_cm-1": {"q = (1/2, 1/2, 0)": [-23, -22, 44, 44, 58, 65, 79, 83, 88, 102, 104, 105, 116, 117, 124, 145, 154, 161, 216, 226, 226, 235, 238, 243, 246, 254, 256, 266, 273, 278, 288, 290, 304, 316, 329, 334], "q = (1/2, 1/2, 1/2)": [-22, -22, 44, 44, 62, 62, 83, 83, 92, 92, 113, 113, 120, 120, 139, 139, 161, 161, 220, 220, 232, 232, 240, 240, 248, 248, 264, 264, 277, 277, 292, 292, 306, 306, 334, 334], "q = (1, 0, 0) ≡ (0, 1, 0)": [-16, 27, 29, 30, 30, 40, 41, 58, 63, 67, 87, 90, 90, 90, 109, 118, 125, 146, 197, 197, 217, 218, 236, 240, 244, 244, 257, 258, 261, 267, 291, 296, 314, 329, 329, 341], "q = (1, 0, 1/2) ≡ (0, 1, 1/2)": [16, 16, 30, 30, 39, 39, 59, 59, 61, 61, 84, 84, 102, 102, 110, 110, 137, 137, 196, 196, 218, 218, 236, 236, 247, 247, 257, 257, 264, 264, 305, 305, 309, 309, 340, 340], "q = (0, 0, 1/2)": [23, 23, 25, 25, 27, 27, 53, 53, 65, 65, 90, 90, 103, 103, 107, 107, 139, 139, 195, 195, 221, 221, 233, 233, 246, 246, 257, 257, 262, 262, 301, 301, 309, 309, 338, 338]}, "dispersion_cm-1": {"(ζ, 0, 0)": {"ζ = 0": [-20, 0, 0, 0, 29, 34, 35, 44, 63, 75, 78, 82, 89, 106, 110, 122, 125, 143, 194, 196, 219, 221, 237, 237, 245, 248, 250, 253, 257, 265, 291, 307, 309, 314, 332, 338], "ζ = 1/2*": [-23, -23, 44, 44, 59, 64, 80, 83, 88, 102, 104, 105, 116, 117, 124, 144, 154, 161, 215, 225, 228, 236, 236, 244, 245, 253, 256, 266, 273, 278, 288, 290, 304, 316, 329, 334], "ζ = 2/3*": [-26, -5, 44, 49, 49, 57, 71, 83, 85, 85, 100, 107, 116, 121, 131, 141, 146, 153, 219, 224, 230, 237, 237, 238, 241, 247, 252, 254, 270, 275, 290, 298, 301, 315, 332, 332], "ζ = 1": [-16, 27, 29, 30, 30, 40, 41, 58, 63, 67, 87, 90, 90, 90, 109, 118, 125, 146, 197, 197, 217, 218, 236, 240, 244, 244, 257, 258, 261, 267, 291, 296, 314, 329, 329, 341]}, "(0, ζ, 0)": {"ζ = 0": [-20, 0, 0, 0, 29, 34, 35, 44, 63, 75, 78, 82, 89, 106, 110, 122, 125, 143, 194, 196, 219, 221, 237, 237, 245, 248, 250, 253, 257, 265, 291, 307, 309, 314, 332, 338], "ζ = 1/2*": [-17, 19, 22, 29, 30, 31, 37, 48, 66, 69, 84, 84, 89, 98, 110, 120, 125, 144, 195, 196, 218, 219, 235, 238, 245, 247, 252, 257, 259, 266, 291, 299, 314, 322, 331, 339], "ζ = 1": [-16, 27, 29, 30, 30, 40, 41, 58, 63, 67, 87, 90, 90, 90, 109, 118, 125, 146, 197, 197, 217, 218, 236, 240, 244, 244, 257, 258, 261, 267, 291, 296, 314, 329, 329, 341]}, "(0, 0, ζ)": {"ζ = 0": [-20, 0, 0, 0, 29, 34, 35, 44, 63, 75, 78, 82, 89, 106, 110, 122, 125, 143, 194, 196, 219, 221, 237, 237, 245, 248, 250, 253, 257, 265, 291, 307, 309, 314, 332, 338], "ζ = 1/4*": [0, 12, 19, 28, 32, 37, 38, 55, 64, 70, 71, 89, 96, 102, 108, 120, 131, 142, 194, 195, 220, 221, 234, 235, 245, 248, 254, 254, 259, 265, 295, 304, 307, 313, 334, 338], "ζ = 1/2": [23, 23, 25, 25, 27, 27, 53, 53, 65, 65, 90, 90, 103, 103, 107, 107, 139, 139, 195, 195, 221, 221, 233, 233, 246, 246, 257, 257, 262, 262, 301, 301, 309, 309, 338, 338]}}, "density_of_states": {"bin_width_cm-1": 20, "percent_of_modes": [1, 4, 8, 7, 8, 8, 7, 4, 0, 1, 6, 9, 12, 6, 5, 6, 6, 0], "percent_imaginary": 3.5}, "mean_frequency_cm-1": null, "zero_point_energy_meV_per_atom": null, "vibrational_entropy_J_per_K_mol_atoms": null, "isochoric_heat_capacity_J_per_K_mol_atoms": null}, "ground_state": {"method": "r²SCAN", "program": "our DFT code", "energy_above_hull_meV_per_atom": 88, "magnetic_order": "antiferromagnetic"}, "notes_on_the_results": {"notes": ["There are imaginary modes at 4 of the 6 wavevectors that were calculated. The lowest calculated mode is 23i cm⁻¹ at q = (1/2, 1/2, 0). It has 99% of its kinetic energy on In, and moves the atoms mostly along c. In moves furthest. So in r²SCAN the crystal would distort at 0 K, but that functional can invent such a mode in a magnetic metal. In our test it gave a stable ferromagnet (hcp Co) a mode of about 250i cm⁻¹ in two codes, where PBEsol has a real one at 266 cm⁻¹.", "The sums over the modes don't count as values, since they need every mode to be real. With every imaginary mode, which is 3.5% of all, taken as a real one of the same size, the sums over the zone give a mean frequency of 174 cm⁻¹, a zero-point energy of 32.3 meV per atom, and at 298 K an entropy of 36.7 and a heat capacity of 23.2 J/(K·mol of atoms). The lowest gap in the spectrum runs from 162 to 194 cm⁻¹.", "The forces are those of its calculated antiferromagnetic order at 0 K."]}, "run_times": {"this_property": ["Our DFT code, r²SCAN single point, 99 runs (spin-polarised): from 17 s (24 atoms, 160 k-points) to 6.0 min (48 atoms, 192 k-points) on 16 vCPUs, summing to 4.5 h.", "phonopy, phonon spectrum and thermal properties from given force constants (12 atoms): 2 s on 4 vCPUs (Intel Xeon).", "phonopy, phonon density of states from given force constants (12 atoms): 1 s on 4 vCPUs (Intel Xeon).", "phonopy, phonon dispersion from given force constants (12 atoms): 1 s on 4 vCPUs (Intel Xeon).", "Together these used 72 vCPU-hours."]}}